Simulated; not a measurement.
{"formula": "HoBi2O4Br", "space_group": "P4/mmm", "property": "surface energy and band edges", "of": {"face": "(1 0 2)", "termination": "O, with O at 0.26 Å and Bi at 0.77 Å beneath it as cut"}, "method": {"name": "r²SCAN on a slab, with HSE06 for the band edges that are marked so", "program": "our DFT code", "known_error": "In our tests on ten faces, ionisation energies were on average 0.4 eV off in HSE06 and 0.8 in r²SCAN, and up to 1.1 and 1.7 too low (MgO), and seven faces' affinities 0.3 and 0.4 eV off on average, and up to 0.9 and 1.2; the surface energy is untested."}, "notes": ["The cut breaks 8.6 Bi–Br (3.48 Å), 4.3 Bi–O (2.23 Å) and 4.3 Ho–O (2.37 Å) bonds per nm², for the two new faces together.", "The band edges leave out the 4f levels of Ho, which may really lie in the gap and set the ionisation energy or the affinity.", "The slab is bare and stoichiometric. A learned potential (PET-OMat) chose its cut and starting positions, from which r²SCAN relaxed it, with its middle held. A reconstruction may have been missed.", "The remaining notes are on the crystal's structure and ground state.", "Ho is calculated as trivalent, with its 4f electrons held in the core, so their moment and levels are left out. Its PAW file is pslibrary's, regenerated with an added f projector that was set by agreement with VASP.", "The gap in r²SCAN is typically 20 to 30% too narrow, by our tests.", "With spin–orbit coupling a gap in r²SCAN is usually too narrow, so it needn't be nearer the real one than the gap without.", "The ground state's values with spin–orbit coupling are our DFT code's without it, plus the changes that VASP finds in r²SCAN, since our DFT code can't add it with our PAW files that hold 4f electrons in the core."], "caution": "Some of these results are doubtful; see the notes after them.", "values": {"surface_energy_J_per_m2": 0.59, "ionisation_energy_eV": 5.96, "electron_affinity_eV": 4.12, "ionisation_energy_hse06_eV": 6.32, "electron_affinity_hse06_eV": 4.0, "gap_at_face_eV": 1.84, "tensile_surface_stress_averaged_over_directions_N_per_m": 1.0, "outer_atoms_move_out_from_slab_middle_A": {"O": -0.27}}, "structure": {"cell": {"a": 3.867, "c": 9.248}, "sites": [["Ho", "1a", 0, 0, 0], ["Bi", "2h", 0.5, 0.5, 0.2671], ["O", "4i", 0, 0.5, 0.1473], ["Br", "1b", 0, 0, 0.5]], "relaxed_in": "r²SCAN", "starting_structure": "a measured one from the Crystallography Open Database", "slab": {"atoms": 48, "thickness_A": 17.8, "surface_cell": {"a": 3.87, "b": 12.06, "gamma": 90.0}}}, "ground_state": {"method": "r²SCAN", "program": "our DFT code", "energy_above_hull_meV_per_atom": 0, "magnetic_order_without_4f_moments": "none"}, "notes_on_the_results": {"notes": ["The surface stress isn't converged with thickness: a thinner slab gives 0.6 N/m.", "The values leave out spin–orbit coupling, which takes the crystal's gap from 1.84 to 1.65 eV, and can move both band edges.", "The remaining notes are on the crystal's structure and ground state.", "The ground state's band edges weren't searched for again with spin–orbit coupling, so its gap with that may be too wide."]}, "run_times": {"this_property": ["The learned potential PET-OMat, first guess at the structure, which DFT may not use (8 atoms): 10 s on 4 vCPUs (AMD EPYC).", "The learned potential PET-OMat, screening and relaxations of candidate slabs, 2 runs (at most 128 atoms): 29 s (1 face) and 4.8 min (14 faces) on 16 vCPUs (AMD EPYC).", "Our DFT code, r²SCAN relaxation in a fixed cell, 4 runs (cell with vacuum): from 14 s (48 atoms, 9 k-points, 2 steps) to 35 s (48 atoms, 10 k-points, 7 steps) on 16 vCPUs (AMD EPYC), summing to 97 s.", "Our DFT code, r²SCAN single point, 5 runs: from 10 s (16 atoms, 48 k-points) to 36 s (32 atoms, 16 k-points, cell with vacuum) on 4 vCPUs (AMD EPYC), summing to 1.8 min.", "Our DFT code, r²SCAN single point, 3 runs (cell with vacuum): from 20 s (32 atoms, 12 k-points) to 27 s (48 atoms, 12 k-points) on 16 vCPUs (AMD EPYC), summing to 68 s.", "Our DFT code, r²SCAN single point with band energies, 2 runs (48 atoms, cell with vacuum): 34 s (16 k-points, bands at 17 k-points) and 42 s (12 k-points, bands at 21 k-points) on 16 vCPUs (AMD EPYC).", "Our DFT code, r²SCAN single point with band energies, 2 runs (8 atoms, bands at 1 k-point): 6 s (72 k-points) and 6 s (64 k-points) on 4 vCPUs (AMD EPYC).", "Our DFT code, HSE06 single point with band energies (8 atoms, 72 k-points, bands at 2 k-points): 50 s on 16 vCPUs (AMD EPYC).", "Our DFT code, HSE06 single point, 2 runs (32 atoms, cell with vacuum): 3.0 min (9 k-points) and 3.5 min (4 k-points) on 16 vCPUs (AMD EPYC).", "Together these used 4.6 vCPU-hours.", "These runs were for 2 cuts of its faces together."]}}